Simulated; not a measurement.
{"formula": "Zr4Cr2Ge5", "space_group": "Ibam", "property": "relaxed structure and formation energy", "method": {"name": "r²SCAN", "program": "dft", "known_error": "On magnetic metals in our tests, it missed measured formation enthalpies by 0.08 eV per atom and volumes by 2% on average. Its competing phases and elements may have used any of our builds. Put on one zero, their energies agreed within 0.13 meV per atom in nine of ten, but about one magnetic run in fifty ended in another state."}, "notes": ["A learned potential took the relaxation's first steps, and DFT finished it. No distortion of lower symmetry was looked for, except any that an order of spins or orbitals brings, so the crystal may be unstable against one.", "The hull is built from a list of measured and predicted phases of these elements, in the same method. Most of those were relaxed by a learned potential and then loosely by DFT, which in a few left the potential's cell as it was.", "In our tests the cohesive energies of 22 transition metals missed by 0.4 eV per atom on average, and a compound carries its elements' errors in proportion.", "The states at the Fermi level are averaged over about 0.1 eV.", "A label such as Zr1 counts that element's sites, in the structure's order.", "The formation energy is relative to ω-Zr (lower in r²SCAN than its usual form), antiferromagnetic bcc Cr and diamond Ge.", "Our list of phases has no other structure of this formula, so none was compared.", "r²SCAN puts the magnetic metals Cr, Fe and Co too low in energy beside many of their compounds, so one that has been made can seem unstable, most of all where that element is among its competing phases. In our tests, the formation energies of CoSb, Co₂P, Zr₂Co, HfCo₂, FeGe, FeSi and Cr₃Si lay about 0.1 to 0.2 eV per atom above measured ones, but those of Pt's alloys with Cr or Fe (CrPt₃, FePt, FePt₃ and Fe₃Pt) lay about as far below.", "r²SCAN can give a metal moments that are too large, or that the real one lacks, and can choose the wrong order."], "structure": {"cell": {"a": 8.265, "b": 17.434, "c": 5.394}, "sites": [["Zr", "8j", 0.1039, 0.1442, 0], ["Zr", "8j", 0.2232, 0.4414, 0], ["Cr", "8g", 0, 0.3007, 0.25], ["Ge", "4a", 0, 0, 0.25], ["Ge", "8j", 0.1008, 0.5836, 0], ["Ge", "8j", 0.2038, 0.7875, 0]], "relaxed_in": "r²SCAN", "before_relaxation": {"source": "a guess, made by putting other elements into another crystal's structure, and relaxing or resizing it with learned potentials", "space_group": "Ibam", "cell": {"a": 8.206, "b": 17.409, "c": 5.476}, "sites": [["Zr", "8j", 0.1084, 0.144, 0], ["Zr", "8j", 0.2277, 0.4418, 0], ["Cr", "8g", 0, 0.3001, 0.25], ["Ge", "4a", 0, 0, 0.25], ["Ge", "8j", 0.0939, 0.5849, 0], ["Ge", "8j", 0.2053, 0.7866, 0]]}}, "values": {"formation_energy_eV_per_atom": -0.618, "energy_above_hull_meV_per_atom": 41, "cohesive_energy_eV_per_atom": 5.08, "band_gap_eV": 0.0, "states_at_fermi_level_per_eV_per_atom": 0.49, "unenhanced_sommerfeld_coefficient_mJ_per_K2_per_mol_of_atoms": 1.15, "density_g_per_cm3": 7.11, "volume_Å3_per_atom": 17.66, "magnetic_order": "antiferromagnetic", "kind_of_order_is_decided_in_this_method": true, "net_moment_μB_per_formula_unit": 0.0, "dimensions_of_bonding": 3, "is_polar": false, "nearest_neighbours_Å": {"Cr–Ge": 2.57, "Zr–Ge": 2.66, "Ge–Ge": 2.7}, "neighbours": {"Zr1": "7 Ge at 2.66 to 3.06 Å, 2 Cr at 3.16 Å and 5 Zr (2 at 3.20, 2 at 3.40 and 1 at 3.48 Å)", "Zr2": "7 Ge at 2.68 to 2.91 Å, 2 Cr at 3.35 Å and 5 Zr (2 at 3.38, 2 at 3.40 and 1 at 3.48 Å)", "Cr": "6 Ge (2 at 2.57, 2 at 2.65 and 2 at 2.80 Å), 2 Cr at 2.70 Å and 4 Zr (2 at 3.16 and 2 at 3.35 Å)", "Ge1": "2 Ge at 2.70 Å and 8 Zr (4 at 2.85 and 4 at 2.98 Å)", "Ge2": "2 Cr at 2.57 Å and 5 Zr at 2.66 to 2.91 Å", "Ge3": "4 Cr (2 at 2.65 and 2 at 2.80 Å), 5 Zr at 2.75 to 3.06 Å and 2 Ge at 3.09 Å"}, "lowest_mixture_of_other_formulas": [{"formula": "ZrCrGe", "space_group": "I4/mmm", "share_of_atoms": 0.545, "formation_energy_eV_per_atom": -0.603, "structure_is_by_analogy": true}, {"formula": "ZrGe2", "space_group": "Cmcm", "share_of_atoms": 0.273, "formation_energy_eV_per_atom": -0.625, "structure_is_from": "the Materials Project"}, {"formula": "ZrGe", "space_group": "Pnma", "share_of_atoms": 0.182, "formation_energy_eV_per_atom": -0.875, "structure_is_from": "the Materials Project"}], "energy_above_that_mixture_meV_per_atom": 41}, "notes_on_the_results": {"notes": ["The relaxed crystal is itself among the listed phases, one built by analogy with a form of Ti₄Cr₂Ge₅."]}, "run_times": {"relaxation_and_ground_state": ["The learned potential PET-OMat, first guess at the structure, which DFT may not use (22 atoms): 18 s on 4 vCPUs (Intel Xeon).", "r²SCAN single point, 2 runs (22 atoms): 31 s (96 k-points, light settings) and 42 s (24 k-points, spin-polarised) on 4 vCPUs (Intel Xeon).", "r²SCAN single point, 25 runs (spin-polarised): from 23 s (22 atoms, 128 k-points, light settings) to 4.1 min (44 atoms, 144 k-points) on 16 vCPUs (Intel Xeon), summing to 37 min.", "r²SCAN relaxation, 7 runs (spin-polarised, 6 steps): from 64 s (22 atoms, 135 k-points) to 3.0 min (44 atoms, 54 k-points) on 16 vCPUs (Intel Xeon), summing to 13 min.", "r²SCAN single point with band energies (44 atoms, 144 k-points, bands at 84 k-points, spin-polarised): 7.6 min on 16 vCPUs (Intel Xeon).", "Together these used 16 vCPU-hours."]}}